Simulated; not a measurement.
{"formula": "BaIn2SnBr6", "space_group": "R3", "property": "Mössbauer parameters", "of": {"nucleus": "119Sn"}, "method": {"name": "r²SCAN+rVV10", "program": "dft", "known_error": "In our tests its isomer shifts missed 27 measured ones by 0.12 mm/s on average, and its splittings were typically a quarter off, and too large for tin(II)."}, "notes": ["The parameters are for atoms at rest. Velocities are for the γ ray of 23.87 keV. The splitting has the sign of eQVzz, for the excited level's tabulated quadrupole moment Q of −132 mb (Stone, IAEA, INDC(NDS)-0833, 2021).", "The isomer shift is against CaSnO₃ or SnO₂, from the density at the nucleus by a straight line that is fitted to the measured shifts of 27 sites. How well it ranks similar crystals hasn't been tested.", "Spin–orbit coupling is left out, which can move the gradients at and beside In and Sn. In our tests it moved some heavy elements' by next to nothing, and Bi's in Bi₂Se₃ by over half.", "The remaining notes are on the crystal's structure and ground state.", "The gap of a halide in r²SCAN+rVV10 is typically 25 to 35% too narrow, by our tests."], "caution": "The crystal's structure or ground state is in some doubt; see the notes after the results.", "structure": {"cell": {"a": 8.556, "c": 16.397}, "sites": [["Ba", "3a", 0, 0, 0], ["In", "3a", 0, 0, 0.2652], ["In", "3a", 0, 0, 0.7659], ["Sn", "3a", 0, 0, 0.5161], ["Br", "9b", 0.0529, 0.4053, 0.8032], ["Br", "9b", 0.0169, 0.7574, 0.6318]], "relaxed_in": "r²SCAN+rVV10", "starting_structure": "a calculated one from the Alexandria database"}, "values": {"sites": {"Sn": {"isomer_shift_mm_per_s": 3.98, "quadrupole_splitting_mm_per_s": 0.35, "Vzz_1e21_V_per_m2": -4.22, "asymmetry": 0, "Vzz_axis": "along c"}}}, "ground_state": {"method": "r²SCAN+rVV10", "program": "dft", "energy_above_hull_meV_per_atom": 91, "magnetic_order": "none"}, "notes_on_the_results": {"notes": ["By Löwdin's projections, Sn's valence shell holds 1.91 s and 1.44 p electrons, of which the p orbital along the axis of Vzz holds 0.51 electrons, and the two across it 0.47 each on average. These counts move charge from anions to cations, so they compare only between sites with like neighbours, and to about 0.03 electron. In our tests an imbalance of under 0.2 electron followed the gradient poorly. In a few test crystals an s electron was worth about +3.6 mm/s of shift, and a p electron −0.4.", "The remaining notes are on the crystal's structure and ground state.", "The crystal's relaxation moved far from the starting structure."]}, "run_times": {"this_property": ["r²SCAN+rVV10 single point with electric field gradients (10 atoms, 5×5×5 k-mesh): 27 s on 4 vCPUs (Intel Xeon).", "r²SCAN+rVV10 single point (10 atoms, 5×5×5 k-mesh): 38 s on 4 vCPUs (Intel Xeon).", "Together these used 4.3 vCPU-minutes."]}}